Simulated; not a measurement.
{"formula": "Nb3W2Mo2", "space_group": "P-1", "property": "Bader charges", "method": {"name": "r²SCAN, with Bader's analysis of the density", "program": "our DFT code", "known_error": "In our tests on over 100 crystals, our DFT code's and VASP's mean charges of an element differed by 0.01 e in the median, and by about 0.3 e at most, in perchlorates, where our DFT code's match a calculation with all the electrons."}, "notes": ["A Bader charge is not an oxidation state: in a salt it's usually smaller, and in an alloy it also counts how the atoms share the space.", "Our own script averages the atoms' charges, and gives any maximum of the density on a bond between two like atoms of a non-metal or metalloid to those atoms.", "Electrons between the atoms, as in an electride, count as an atom's unless the density has a maximum there.", "The values leave out spin–orbit coupling."], "caution": "The crystal's structure or ground state is in some doubt; see the notes after the results.", "structure": {"cell": {"a": 2.79, "b": 6.985, "c": 6.985, "alpha": 118.09, "beta": 97.78, "gamma": 97.35}, "sites": [["Nb", "1a", 0, 0, 0], ["Nb", "2i", 0.4292, 0.5693, 0.7163], ["W", "2i", 0.1465, 0.8607, 0.5682], ["Mo", "2i", 0.2876, 0.7167, 0.1467]], "relaxed_in": "r²SCAN", "starting_structure": "a calculated one from the Alexandria database"}, "values": {"mean_charges_e": {"Nb": 0.44, "W": -0.44, "Mo": -0.22}, "mean_basin_volumes_Å3": {"Nb": 15.3, "W": 18.2, "Mo": 16.9}}, "ground_state": {"method": "r²SCAN", "program": "our DFT code", "energy_above_hull_meV_per_atom": 40, "magnetic_order": "none"}, "notes_on_the_results": {"notes": ["The remaining notes are on the crystal's structure and ground state.", "Another structure of this formula, one from Alexandria in space group R-3m, lies 25 meV per atom below the crystal."]}, "run_times": {"this_property": ["Our DFT code, r²SCAN single point with Bader charges (7 atoms, 882 k-points): 14 s on 16 vCPUs (AMD EPYC)."]}}